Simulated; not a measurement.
{"formula": "ScMg2Cu3", "space_group": "P4/mmm", "property": "electric field gradients and quadrupole couplings", "method": {"name": "r²SCAN", "program": "dft", "known_error": "In our tests on 74 crystals, 83 quadrupole couplings of various elements lay typically 10% from the measured ones, and within 25% four times in five, though small ones can be far off."}, "notes": ["The gradients are for atoms at rest. Vzz is the tensor's principal value of largest size. A coupling is the size of eQVzz/h, for the isotope's tabulated quadrupole moment Q (Stone, IAEA, INDC(NDS)-0833, 2021). A site's number counts its element's sites in the structure's order."], "caution": "Some of these results are doubtful; see the notes after them.", "structure": {"cell": {"a": 3.165, "c": 9.505}, "sites": [["Sc", "1a", 0, 0, 0], ["Mg", "2g", 0, 0, 0.3363], ["Cu", "1d", 0.5, 0.5, 0.5], ["Cu", "2h", 0.5, 0.5, 0.1717]], "relaxed_in": "r²SCAN", "starting_structure": "a calculated one from the Alexandria database"}, "values": {"sites": {"Sc": {"Vzz_1e21_V_per_m2": -0.43, "asymmetry": 0.0, "isotope": "45Sc", "quadrupole_coupling_size_MHz": 2.28, "highest_NQR_line_MHz": 0.489}, "Mg": {"Vzz_1e21_V_per_m2": -0.19, "asymmetry": 0.0, "isotope": "25Mg", "quadrupole_coupling_size_MHz": 0.919, "highest_NQR_line_MHz": 0.276}, "Cu1": {"Vzz_1e21_V_per_m2": 0.03}, "Cu2": {"Vzz_1e21_V_per_m2": -0.43, "asymmetry": 0.0, "Vzz_axis": "along c", "isotope": "63Cu", "quadrupole_coupling_size_MHz": 2.31, "highest_NQR_line_MHz": 1.16}}}, "ground_state": {"method": "r²SCAN", "program": "dft", "energy_above_hull_meV_per_atom": 59, "magnetic_order": "none"}, "notes_on_the_results": {"notes": ["At Cu1, a coarser mesh of k-points changes the gradient by 48%.", "By Löwdin's projections, Cu1's d orbitals hold 9.87 electrons, and dxy + dx²−y² − (dxz + dyz)/2 − dz² is 0.00, with z along the axis of Vzz; Cu2's d orbitals hold 9.76 electrons, and dxy + dx²−y² − (dxz + dyz)/2 − dz² is 0.00, with z along the axis of Vzz. These counts move charge from anions to cations, so they compare only between sites with like neighbours, and to about 0.03 electron. A positive imbalance makes Vzz more positive, but uneven p orbitals, which aren't counted, often outweigh it.", "At Sc and Mg, a coarser mesh of k-points may change the gradient by up to a quarter, or by 0.04 × 10²¹ V/m² where it is small.", "At Cu1 the asymmetry comes out as 0.00, with Vzz along c, and 63Cu's coupling and highest NQR line as 0.181 and 0.09 MHz. Only Vzz is given as a value, and it shows only that the gradient is near zero, since in a metal so small a one may be mostly the k-mesh's noise."]}, "run_times": {"this_property": ["r²SCAN single point with electric field gradients (6 atoms, 3,888 k-points): 13 s on 16 vCPUs (AMD EPYC).", "r²SCAN single point with electric field gradients (6 atoms, 1,960 k-points): 21 s on 4 vCPUs (AMD EPYC).", "r²SCAN single point (6 atoms, 968 k-points): 16 s on 4 vCPUs (AMD EPYC).", "Together these used 5.9 vCPU-minutes."]}}